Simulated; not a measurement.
{"material": "amorphous Tm₂Zr₂O₇ on 4H-SiC", "family": "amorphous insulators on GaN and silicon carbide", "design": {"channel": "4H-SiC", "host": "Zr", "guest": "Tm", "share": 0.5, "nitrogen": 0}, "what": "band alignment of amorphous Tm₂Zr₂O₇ on 4H-SiC(0001)", "method": "The line-up is the mean of 10 stacks in r²SCAN, and the insulator's edges are the median of 6 vibrating cells in dielectric-dependent PBE0. All were quenched with the learned potential PET-MAD. The channel's edges are HSE06's, with spin–orbit coupling. The code is our DFT code, but for the channel's lattice and spin–orbit shift and the permittivity, which are VASP's. The interfaces are abrupt, with no interlayer. A stack has a gap if r²SCAN gives it over 0.3 eV at its one k-point. The others are averaged in, and the barriers are unsound if they are the majority. The optical permittivity is from r²SCAN in VASP.", "check_against_measurements": {"summary": "Barriers for holes were compared with 18 photoemission values from three groups, mostly of simple oxides on GaN. A change of insulator within one group's values was 0.63 eV off, against 1.03 eV for predicting no change, but among the metal oxides alone it was hardly better than predicting no change. Barriers for electrons failed the same check (1.6 eV off, no better than no change), and oxynitrides, the interface's own dipole and the other properties are unchecked.", "properties": {"barrier for holes": {"bar": "missed, with an error in a change of 0.63 eV, where 0.5 was allowed and predicting no change gives 1.03", "least_change_taken_as_resolved": "0.65 eV"}}, "failed": {"barrier for electrons": "an error in a change of 1.63 eV, against a bar of 0.50 and 1.60 for predicting no change"}}, "known_limit": "Against 12 measured cases on GaN and SiC, ten of this method's conduction edges were within about 0.8 eV, as often high as low. MgO's was about 3 eV too low, and that of an oxide of Al and Ti 1.5 eV too high. So a change in the barrier for electrons between insulators was no better than predicting none. Where our DFT code holds a lanthanide's 4f shell in the core, it uses pslibrary's PAW files with an added f projector. That projector was set by agreement with VASP, so a repeat in VASP isn't wholly independent.", "caveats": ["The learned potential treated Tm as Lu. DFT has Tm with its 4f shell in the core, so the edges leave out any 4f levels.", "By our own rule, a cell is partly crystallised if its cations' strongest Bragg peak is over half a perfect crystal's. Glassy ones have 0.15 to 0.4 of it, and some lie between.", "The hybrid's gaps of these glasses can miss those of real films by about 2 eV either way. Silica's is 9.9 eV against a measured 8.9 (Afanas'ev and Stesmans, 2000), and MgO's barriers on GaN are 2.3 eV for holes and 0.1 for electrons, against a measured 1.2 and 2.8 (Supardan and colleagues, 2019)."], "percent_of_stacks_with_a_gap": 100.0, "channel_gap_ev": 3.137, "values": {"electron_barrier_ev": 0.374, "hole_barrier_ev": 2.325, "insulator_gap_ev": 5.835, "density_g_cm3": 7.18, "optical_permittivity": 4.169}, "standard_errors_of_sampling": {"electron_barrier_ev": 0.114, "hole_barrier_ev": 0.095, "insulator_gap_ev": 0.104, "density_g_cm3": 0.081, "optical_permittivity": 0.044}, "partly_crystallised_but_counted_with_the_rest": {"stacks": "1 of 10", "cells_of_the_glass": "2 of 6"}, "definitions": "The barrier for holes is the channel's valence edge less the insulator's, and that for electrons is the insulator's conduction edge less the channel's. By our own rule, the glass's valence edge passes over one filled level for every 20 anions, which in oxides usually puts it 0.2 to 0.7 eV under the highest, and with nitrogen can put it further. Its conduction edge passes over up to as many empty levels that are spread over fewer than ten atoms.", "run_times": ["r²SCAN and HSE06 on the channel's crystal in our DFT code (8 atoms): 8 s on 16 vCPUs (Intel Xeon).", "melt, quench and vibrations of the glass with PET-MAD, 6 runs (99 atoms): 1,670 to 2,918 s each on 4 vCPUs (AMD EPYC).", "r²SCAN relaxation of the glass in our DFT code, 6 runs (99 atoms): 183 to 758 s each on 16 vCPUs (Intel Xeon).", "levels of the glass in our DFT code, once with HSE06 and twice with dielectric-dependent PBE0, 6 runs (99 atoms): 247 to 426 s each on 16 vCPUs (Intel Xeon).", "melt and quench of the insulator on the channel with PET-MAD, 10 runs (268 atoms): 1,160 to 2,549 s each on 16 vCPUs (AMD EPYC).", "r²SCAN relaxation of the stack in our DFT code, 10 runs (364 atoms): 274 to 858 s each on 16 vCPUs (Intel Xeon)."]}